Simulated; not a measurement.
{"formula": "AgGaTeSe", "space_group": "Cc", "property": "point defect", "of": {"defect": "Se vacancy"}, "method": {"name": "r²SCAN+rVV10 supercell at one k-point, searched from several starting structures in PBEsol, corrected for its size, and set against HSE06's band edges", "program": "VASP 6.6.1, with our DFT code for the band edges and the permittivity, and pydefect 0.10.1 for the correction", "known_error": "Seven anion vacancies' levels were 0.6 eV from measured ones on average; formation energies were 0.5 eV off for Schottky and Frenkel pairs, nearly all in halides, and a like calculation of neutral oxygen vacancies was 0.8 eV off."}, "notes": ["Charges from +2 to −2 were calculated, in a supercell of 48 atoms whose images lie 11.2 Å apart. There, at one mean-value k-point, away from Γ, VASP relaxed 13 defect structures with PBEsol, and then, with r²SCAN+rVV10, the best at each charge that the defect held. A relaxation stops, often at its first step in the second functional, once it is predicted to gain under 4 meV more in the first or 8 meV in the second, and that gain is counted. One that runs out of steps may have up to 50 meV left. The size correction (after Kumagai and Oba) uses a static permittivity of 11.2 to 11.7 by axis.", "The remaining notes are on the crystal's structure and ground state.", "r²SCAN+rVV10 puts Cu's and Ag's filled d levels too high, so such a compound's gap is typically 0.6 to 1.1 eV too narrow, and can close."], "caution": "Some of these results are doubtful; see the notes after them.", "structure": {"cell": {"a": 8.706, "b": 8.704, "c": 7.113, "beta": 126.12}, "sites": [["Ag", "4a", 0, 0.135, 0], ["Ga", "4a", 0.0229, 0.3848, 0.4991], ["Te", "4a", 0.152, 0.1351, 0.7505], ["Se", "4a", 0.1268, 0.3899, 0.2485]], "relaxed_in": "r²SCAN+rVV10", "starting_structure": "a calculated one from the Open Quantum Materials Database"}, "values": {"host_band_gap_eV": 1.29, "stable_charges": [2, 0, -1, -2], "transition_levels": [{"charges": "+2/0", "above_valence_band_eV": 0.24, "below_conduction_band_eV": 1.05}, {"charges": "0/-1", "above_valence_band_eV": 0.44, "below_conduction_band_eV": 0.85}, {"charges": "-1/-2", "above_valence_band_eV": 1.1, "below_conduction_band_eV": 0.19}], "formation_energy_with_fermi_level_at_valence_band_top_eV": {"+2": 1.66, "+1": 2.44, "0": 2.14, "-1": 2.58, "-2": 3.67}, "formation_energy_with_fermi_level_in_mid_gap_eV": 1.93, "growth_for_these_energies": {"favours_the_defect": "most", "chemical_potentials_from_elements_at_0_K_eV": {"Se": -0.68}, "in_equilibrium_with": ["the phases into which the crystal would decompose, in its place", "elemental Ag", "solid Ag₂Te from the Materials Project", "solid Ga₂Se₃ from the Materials Project", "solid AgGaTe₂ from the Materials Project"]}, "opposite_growth": {"chemical_potentials_from_elements_at_0_K_eV": {"Se": -0.43}, "in_equilibrium_with": ["the phases into which the crystal would decompose, in its place", "elemental Te", "solid Ag₂Te from the Materials Project", "solid Ga₂Se₃ from the Materials Project", "solid AgGaTe₂ from the Materials Project"], "adds_to_formation_energy_eV": 0.24}, "unpaired_electrons": {"+2": 0, "0": 0, "-1": 1, "-2": 0}, "capture_of_a_carrier": {"charge_before": 0, "captures": "electron", "zero_phonon_line_eV": 0.86, "relaxation_energy_eV": 0.97, "mean_phonon_energy_meV": null, "huang_rhys_factor": null, "classical_barrier_to_nonradiative_capture_eV": null, "emission_peak_if_radiative_eV": null, "emission_width_at_300_K_eV": null}}, "ground_state": {"method": "r²SCAN+rVV10", "program": "our DFT code", "energy_above_hull_meV_per_atom": 12, "magnetic_order": "none"}, "notes_on_the_results": {"notes": ["Aligned by the mean electrostatic potential, HSE06's valence-band top lies 0.30 eV below r²SCAN+rVV10's, and its conduction-band bottom 0.24 eV above r²SCAN+rVV10's, whose gap is 0.75 eV with the supercell's settings. These values leave out spin–orbit coupling, which narrows the ground state's gap by 0.09 eV. Unless it is said below, a deep level stays put while those edges move, so its depth changes by that edge's shift.", "The level (+2/0) takes more than one electron at once (negative U), and there the charge +1 lies 0.55 eV higher.", "At a charge of +2, its 2 nearest Ga (at first 2.43 Å away) move about 0.8 Å outwards, and its 2 nearest Ag (at first 2.64 Å away) move about 0.75 Å outwards. At a charge of 0, its 2 nearest Ga (at first 2.43 Å away) move about 0.5 Å inwards, and its 2 nearest Ag (at first 2.64 Å away) move about 0.7 Å outwards. At a charge of −1, with one unpaired electron and 49% of the atoms' spin on two Ga, one Te and one Se, one Ag atom nearby moves 1.2 Å towards the site, and then has 2 Ga at 2.71 to 2.87 Å, 1 Ag at 2.75 Å, 1 Te at 2.94 Å and 1 Se at 3.02 Å, while one other Ag atom moves 1.0 Å towards the site. At a charge of −2, one Ag atom nearby moves 1.0 Å towards the site, and then has 2 Ga at 2.61 to 2.91 Å, 1 Ag at 2.82 Å, 1 Te at 2.96 Å and 1 Se at 3.01 Å, while one other Ag atom moves 0.9 Å towards the site.", "These energies put the crystal 12 meV per atom above its competing phases of other formulas, which is within the functional's error, so it is taken as level with them, which narrows the chemical potentials' range or fixes them.", "At a charge of 0 the defect can capture an electron from the conduction-band bottom, which frees 0.86 eV. The atoms then rearrange, by 30.2 amu^½ Å in mass-weighted distance, and give 0.97 eV to phonons, which is more than that, so it gives off no light. Of that relaxation, 0.06 eV is the correction for the cell's size, mostly for the ions' polarisation beyond it. The motion and its forces are only those within the cell. An atom moves by 1.5 Å or more, so that distance is too long if a like site lies nearer. By the forces that set off that motion, the phonons' mean energy is 7 meV, and so the Huang–Rhys factor is 136. The two states' parabolas cross 0.00 eV up, which is the classical barrier to capture without light. Any error in HSE06's gap passes into these energies. One pair of parabolas doesn't describe so long a move, so the phonons' energy, the Huang–Rhys factor and the barrier can't be trusted. In our tests in GaN, this method's emission peaks were 0.15 to 0.9 eV too low.", "That near the valence-band top, and at so high a charge, (+2/0) may not lie in the gap at all, given the error of the correction for the cell's size. That near the conduction-band bottom, and at so high a charge, (−1/−2) may not lie in the gap at all, given the error of the correction for the cell's size.", "The level (+2/0) lies inside r²SCAN's own valence band, and would leave the gap if it moved with that edge to HSE06's. The level (−1/−2) lies inside r²SCAN's own conduction band, and would leave the gap if it moved with that edge to HSE06's. Only the nearest neighbours are listed, so longer bonds may be left out."]}, "run_times": {"this_property": ["Our DFT code, r²SCAN single point, 2 runs (8 atoms): 15 s (48 k-points) and 31 s (180 k-points) on 4 vCPUs (AMD EPYC).", "Our DFT code, r²SCAN single point with band energies (8 atoms, 5×5×5 k-mesh, bands at 171 k-points): 18 s on 16 vCPUs (AMD EPYC).", "Our DFT code, r²SCAN single point with band energies, 2 runs (8 atoms): 15 s (80 k-points, bands at 4 k-points) and 20 s (5×5×5 k-mesh, bands at 5 k-points) on 4 vCPUs (AMD EPYC).", "Our DFT code, HSE06 single point with band energies (8 atoms, 75 k-points, bands at 1 k-point): 1.8 min on 16 vCPUs (AMD EPYC).", "Our DFT code, HSE06 single point (8 atoms, 75 k-points): 94 s on 16 vCPUs (AMD EPYC).", "Our DFT code, r²SCAN DFPT Γ-point phonons, permittivity and Born charges with their ground state (8 atoms, 5×5×5 k-mesh, 294-point k-mesh for the density and further k-points of its own for the field's response): 3.2 min on 16 vCPUs (AMD EPYC).", "pydefect, finite-size charge corrections, 16 runs: 2 to 3 s each on 4 vCPUs (AMD EPYC), summing to 33 s.", "Its runs, timed or not, include those on the perfect crystal, and any on an element, but not those behind its hull of competing phases."]}}